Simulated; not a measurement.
{"formula": "Hf3TiO8", "space_group": "P-1", "property": "Bader charges", "method": {"name": "r²SCAN, with Bader's analysis of the density", "program": "our DFT code", "known_error": "In our tests on over 100 crystals, our DFT code's and VASP's mean charges of an element differed by 0.01 e in the median, and by about 0.3 e at most, in perchlorates, where our DFT code's match a calculation with all the electrons."}, "notes": ["Sites are numbered by element in the order of the structure's list, and are given only where an element's atoms differ by 0.05 e or more.", "A Bader charge is not an oxidation state: in a salt it's usually smaller, and in an alloy it also counts how the atoms share the space.", "Our own script averages the atoms' charges, and gives any maximum of the density on a bond between two like atoms of a non-metal or metalloid to those atoms.", "The values leave out spin–orbit coupling.", "The remaining notes are on the crystal's structure and ground state.", "In a wide-gap oxide of Ti, V, Nb, Ta, Mo or W, the gap in r²SCAN is typically 0 to 15% below the measured edge of absorption, by our tests."], "values": {"mean_charges_e": {"Hf": 2.73, "Ti": 2.35, "O": -1.32}, "charges_of_unlike_sites_e": {"O1": -1.35, "O2": -1.36, "O3": -1.35, "O4": -1.35, "O5": -1.25, "O6": -1.33, "O7": -1.28, "O8": -1.25}, "mean_basin_volumes_Å3": {"Hf": 9.7, "Ti": 7.2, "O": 12.1}}, "structure": {"cell": {"a": 5.044, "b": 5.26, "c": 10.203, "alpha": 90.66, "beta": 90.83, "gamma": 99.17}, "sites": [["Hf", "2i", 0.2154, 0.2859, 0.4804], ["Hf", "2i", 0.2183, 0.2916, 0.9786], ["Hf", "2i", 0.2201, 0.794, 0.7704], ["Ti", "2i", 0.2484, 0.7938, 0.2731], ["O", "2i", 0.0391, 0.0346, 0.6243], ["O", "2i", 0.0505, 0.0217, 0.1219], ["O", "2i", 0.0613, 0.533, 0.6248], ["O", "2i", 0.0633, 0.5293, 0.1342], ["O", "2i", 0.4273, 0.6471, 0.407], ["O", "2i", 0.426, 0.6567, 0.9168], ["O", "2i", 0.4337, 0.137, 0.3383], ["O", "2i", 0.4449, 0.16, 0.8323]], "relaxed_in": "r²SCAN", "starting_structure": "an ordered model of a disordered alloy, made by putting other elements into a structure from the Materials Project or the Crystallography Open Database and relaxing it with the learned potential PET-OMat"}, "ground_state": {"method": "r²SCAN", "program": "our DFT code", "energy_above_hull_meV_per_atom": 27, "magnetic_order": "none"}, "run_times": {"this_property": ["Our DFT code, r²SCAN single point with Bader charges (24 atoms, 144 k-points): 22 s on 16 vCPUs (AMD EPYC)."]}}